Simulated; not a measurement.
{"material": "amorphous Al₆₁Mg₂₃Ca₁₆ oxynitride with 47% N", "nominal_atomic_percent": {"Al": 29.66, "Ca": 7.78, "Mg": 11.18, "N": 24.15, "O": 27.23}, "how_its_cells_were_made": "The learned potential PET-MAD-S 1.6 cooled 6 melts of about 101 atoms (starting temperature 3200 to 3700 K) at 70 to 81 K/ps, with its pressure corrected to DFT's, to 45% of their starting temperature, and then to 300 K in a few ps. VASP, in r²SCAN+rVV10 without spin, then relaxed each glass's atoms and volume at 0 K. Springs kept the hot anions from pairing. So fast a quench leaves more disorder than a real glass has, and the composition may really crystallise or unmix.", "cell": "Number 2 of 6. One cell's values scatter about the glass's.", "atoms_in_the_cell": {"Al": 30, "Ca": 7, "Mg": 11, "N": 24, "O": 27}, "structure": {"method": "A learned potential's quench, last relaxed in r²SCAN+rVV10 by our DFT code.", "cubic_cell_side_angstrom": 10.62, "positions_angstrom": {"Al": [[5.72, 8.97, 4.25], [9.74, 2.05, 8.83], [5.74, 5.44, 9.37], [2.11, 6.58, 5.98], [4.13, 10.43, 9.69], [6.91, 0.35, 8.94], [7.42, 3.89, 0.79], [2.99, 3.97, 9.4], [5.07, 3.62, 2.58], [4.02, 6.33, 3.85], [3.53, 6.2, 0.84], [2.55, 4.22, 3.25], [4.88, 2.66, 10.33], [0.02, 3.06, 4.18], [4.5, 1.51, 4.59], [5.46, 8.37, 10.01], [8.14, 8.73, 5.53], [8.38, 9.27, 0.3], [5.08, 7.76, 7.2], [8.67, 3.27, 5.95], [9.08, 1.27, 0.67], [3.54, 9.01, 1.99], [5.74, 4.09, 5.48], [8.14, 3.8, 3.17], [5.71, 10.61, 6.19], [10.14, 9.73, 8.53], [8.24, 4.72, 8.08], [0.7, 3.88, 7.05], [9.37, 6.24, 1.94], [10.47, 3.49, 1.16]], "Ca": [[0.7, 6.07, 9.25], [1.31, 9.27, 0.24], [7.44, 6.01, 4.67], [10.51, 0.27, 5.71], [6.35, 7.06, 1.9], [2.52, 9.28, 7.31], [5.99, 0.58, 1.5]], "Mg": [[10.31, 7.47, 7.02], [10.4, 6.02, 4.88], [7.7, 7.9, 8.05], [8.03, 0.67, 3.69], [5.85, 2.68, 7.79], [8.53, 6.2, 10.28], [2.88, 2.32, 6.61], [8.93, 8.76, 2.84], [1.54, 7.61, 3.44], [2.38, 1.72, 1.96], [1.68, 1.67, 9.51]], "N": [[6.23, 8.81, 6.14], [10.6, 2.15, 10.5], [8.75, 2.82, 1.73], [2.27, 5.81, 4.29], [5.9, 0.29, 4.26], [8.26, 10.53, 1.7], [1.95, 3.18, 8.17], [1.01, 3.29, 2.64], [4.35, 8.12, 3.41], [4.75, 3.96, 9.01], [3.7, 2.6, 3.38], [5.34, 1.13, 9.48], [5.9, 2.92, 1.17], [9.57, 3.42, 7.6], [7.76, 5.29, 2.2], [7.11, 9.2, 9.56], [8.64, 7.65, 1.03], [5.12, 6.68, 10.6], [7.15, 4.09, 6.64], [0.78, 5.69, 6.83], [4.03, 5.17, 2.34], [9.32, 4.35, 4.53], [4.61, 9.52, 0.61], [7.43, 4.64, 9.74]], "O": [[10.27, 7.11, 3.18], [9.05, 9.19, 7.21], [0.0, 0.7, 7.94], [2.44, 10.53, 9.33], [9.02, 6.4, 8.41], [6.46, 3.53, 3.9], [2.46, 7.6, 1.47], [8.24, 1.36, 9.58], [4.71, 2.78, 5.99], [9.87, 9.93, 10.22], [3.09, 2.55, 0.11], [9.05, 9.82, 4.51], [7.24, 8.16, 3.78], [6.76, 0.89, 7.23], [1.09, 2.73, 5.59], [10.19, 5.24, 0.66], [4.54, 8.98, 8.51], [9.2, 1.88, 4.82], [8.88, 7.14, 5.73], [1.19, 8.16, 5.54], [3.85, 0.44, 6.06], [0.7, 8.39, 8.54], [5.22, 5.69, 4.99], [2.49, 5.4, 10.28], [6.14, 6.67, 8.05], [2.29, 10.3, 2.11], [3.5, 7.3, 6.73]]}}, "density": {"method": "The volume that VASP's r²SCAN+rVV10 gave after the learned potential's quench.", "known_error": "It was 4% from the measured density (root mean square) in 45 oxide glasses and dense films.", "g_per_cm3": 2.95}, "thermal_conductivity": {"method": "Calculated by the harmonic theory of Allen and Feldman, in r²SCAN+rVV10 without spin, by our plane-wave PAW DFT code. That relaxed the cell's atoms again at its volume, to 0.003 eV/Å, and found its force constants by perturbation theory, at 500 eV and Γ. They were interpolated to 4×4×4 wavevectors, with the long-ranged forces of the Born charges. A mode's diffusivity sums its couplings to the others by the heat flux, and we gave that sum's delta function a Gaussian's standard deviation of 1.4 meV, which is four spacings of the lower half of the modes. The modes have Bose–Einstein statistics, and the structure is frozen at every temperature. Anharmonicity, the long free paths of sound waves, any electrons' heat and a film's interfaces are left out.", "known_error": "It usually reads low, and it failed its check on films. For about 55 bulk oxide glasses at room temperature, it gave a median 0.8 of the measured value, and 0.65 to 1.1 for eight in ten. About a quarter of those were measured as diffusivities, which we multiplied by our own heat capacities. For 19 oxide and nitride films the median was 0.8 too, but that range was 0.5 to 1.6, and it predicted the changes between one laboratory's films no better than assuming none. In–Zn and In–Ga–Zn oxides read 0.45 to 0.75, and no oxide of Hf or Zr could be checked. Other temperatures are nearly unchecked, and the cold values can be much lower still, as Si₃N₄'s was at 100 K.", "cautions": ["Some of these results are doubtful; see the notes after them."], "at_300_k_w_per_m_k": 1.28, "along_x_y_and_z_at_300_k_w_per_m_k": [1.2, 1.3, 1.34], "by_temperature_w_per_m_k": {"100 K": 0.518, "150 K": 0.81, "200 K": 1.02, "250 K": 1.17, "300 K": 1.28, "400 K": 1.42, "500 K": 1.49, "600 K": 1.54}, "notes_on_the_results": {"cautions": ["In this cell, halving or doubling the Gaussian changes the value at 100 K by 10%."]}}, "dielectric_response": {"method": "Perturbation theory in r²SCAN+rVV10 by our DFT code, on a shifted 2×2×2 mesh, with the ions' part from the harmonic modes at Γ. One soft mode can dominate that part in a cell.", "known_error": "These weren't themselves checked against measurements. In 356 oxide cells both constants were a median 2% above those of a method in VASP, whose static constant erred by about 25% against measured oxides. That one was 1.6 to 1.8 times too high for five of nine films with much La or Zr, and only 0.4 to 0.6 of the four highest measured constants, those of Nb₂O₅, SrTa₂O₆, LaLuO₃ and a bismuth borate.", "electronic_dielectric_constant": 3.54, "static_dielectric_constant": 9.96, "mean_born_charges_e": {"Al": 2.46, "Ca": 2.38, "Mg": 1.98, "N": -2.34, "O": -2.07}}, "run_times": ["r²SCAN+rVV10 relaxation, perturbation theory with a field and Allen–Feldman sums in our DFT code (99 atoms): 386 s on 16 vCPUs (AMD EPYC)."]}